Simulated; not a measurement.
{"formula": "CaLaAgTe3", "space_group": "P2_1/m", "property": "point defect", "of": {"defect": "Y on Ca's site"}, "method": {"name": "DD-RSH-CAM supercell at one k-point, with the atoms held where r²SCAN+rVV10 left them after a search in PBEsol, and corrected for its size", "program": "VASP 6.6.1, with our DFT code for the band gap and the permittivities, and pydefect 0.10.1 for the correction", "known_error": "Seventeen donors' levels were 0.19 eV from measured ones on average, but the six deeper than 0.1 eV were 0.4 off and the worst 1.7."}, "notes": ["Charges from +1 to −1 were calculated, in a supercell of 48 atoms whose images lie 11.7 Å apart. There, at one mean-value k-point, away from Γ, VASP relaxed ten defect structures with PBEsol, and then, with r²SCAN+rVV10, the best at each charge that the defect held. A relaxation stops, often at its first step in the second functional, once it is predicted to gain under 4 meV more in the first or 8 meV in the second, and that gain is counted. One that runs out of steps may have up to 50 meV left. The size correction (after Kumagai and Oba) uses a static permittivity of 12.6 to 17.5 by axis.", "Only the nearest neighbours are listed, so longer bonds may be left out.", "A shallow level's depth isn't the hybrid's own, since the model takes its mass and permittivity from the study in r²SCAN.", "The remaining notes are on the crystal's structure and ground state.", "r²SCAN+rVV10 puts Cu's and Ag's filled d levels too high, so such a compound's gap is typically 0.6 to 1.1 eV too narrow, and can close.", "With spin–orbit coupling a gap in r²SCAN+rVV10 is usually too narrow, so it needn't be nearer the real one than the gap without."], "caution": "Some of these results are doubtful; see the notes after them.", "structure": {"cell": {"a": 8.944, "b": 4.37, "c": 9.805, "beta": 102.97}, "sites": [["Ag", "2e", 0.0803, 0.25, 0.0794], ["Ca", "2e", 0.6685, 0.25, 0.6651], ["La", "2e", 0.1865, 0.25, 0.7419], ["Te", "2e", 0.0867, 0.25, 0.3697], ["Te", "2e", 0.5815, 0.25, 0.3374], ["Te", "2e", 0.7459, 0.25, 0.9963]], "relaxed_in": "r²SCAN+rVV10", "starting_structure": "a calculated one from the Alexandria database"}, "values": {"host_band_gap_eV": 1.38, "stable_charges": [1, 0], "transition_levels": [{"charges": "+1/0", "above_valence_band_eV": 1.35, "below_conduction_band_eV": 0.03, "kind": "shallow donor"}]}, "ground_state": {"method": "r²SCAN+rVV10", "program": "our DFT code", "energy_above_hull_meV_per_atom": 21, "magnetic_order": "none"}, "notes_on_the_results": {"notes": ["VASP then ran DD-RSH-CAM on two of the defect's structures and on the perfect cell, with the atoms held. Those are the states that were stable in r²SCAN or might become so, and the hybrid hasn't tested any other charge. The valence-band top is the perfect cell's highest level, moved by r²SCAN's step from its k-point to the true top, and the gap of 1.4 eV is DD-RSH-CAM's by our DFT code. These values leave out spin–orbit coupling, which narrows the ground state's gap by 0.20 eV. DD-RSH-CAM's share of exact exchange falls from 100% at short range to 12% at long range, which is the inverse of the crystal's electronic permittivity, and is half way between at 0.4 Å.", "As the Fermi level rises through the gap, the defect's charge goes from +1 to 0. (+1/0) is shallow: no deeper state of its electron was found, and a hydrogen-like model with a calculated band mass of 0.41 free-electron masses binds it by roughly 0.025 eV. No negative state was found to be stable in the gap.", "Counting from the valence-band top, the study from r²SCAN+rVV10's energies, in HSE06's gap of 1.3 eV, has (+1/0) shallow, about 0.025 eV from the conduction-band bottom by a hydrogen-like model.", "At a charge of +1, it has 6 Te at 3.05 to 3.11 Å and 2 Ag at 3.65 Å, where Ca had 6 Te at 3.12 to 3.17 Å and 2 Ag at 3.68 Å.", "In DD-RSH-CAM some of the charge is in a band at a charge of 0, so that state is left out.", "Much of the conduction-band bottom lies on La, whose 4f levels r²SCAN+rVV10 misplaces, so the defect's levels are less sure than usual. At a charge of −1 the extra electrons spread widely from each of the search's usual starting structures that settled in PBEsol, whose conduction band lies too low. So four distorted starting structures were relaxed again at a k-point where that band lies 0.46 eV higher. None gave a settled structure with those electrons localised in the gap. A DX centre isn't ruled out.", "These further numbers aren't settled. A state at a charge of 0 isn't counted, since some of the charge is in a band. If it is counted, then by DD-RSH-CAM's own states, at +1 and 0, (+1/0) lies 0.07 eV inside the conduction band. The energy of so spread an electron depends on the cell. At its one k-point, the perfect crystal's lowest empty level lies 0.47 eV above the conduction-band bottom, and the electron gains up to 0.19 eV by exchange with itself."]}, "run_times": {"this_property": ["Our DFT code, r²SCAN DFPT permittivity and Born charges with their ground state (12 atoms, 72 k-points, further k-points of its own for the field's response): 1.7 min on 16 vCPUs (AMD EPYC).", "Our DFT code, RPA@r²SCAN dielectric matrix at one q-point with its ground state (12 atoms, 2 k-points, 1,558 empty bands, 150 eV screening cutoff): 26 s on 16 vCPUs (AMD EPYC).", "Our DFT code, DD-RSH-CAM single point, 2 runs (12 atoms, 48 k-points): 2.2 to 3.5 min each on 32 vCPUs (Intel Xeon).", "Our DFT code, DD-RSH-CAM's screened stand-in single point with band energies (12 atoms, 48 k-points, bands at 4 k-points): 3.6 min on 32 vCPUs (Intel Xeon).", "Our DFT code, r²SCAN single point, 2 runs (12 atoms): 14 s (24 k-points) and 23 s (100 k-points) on 4 vCPUs (AMD EPYC).", "Our DFT code, r²SCAN single point with band energies, 2 runs (12 atoms, 72 k-points): 11 s (bands at 33 k-points) and 19 s (bands at 124 k-points) on 16 vCPUs (AMD EPYC).", "Our DFT code, r²SCAN single point with band energies, 2 runs (12 atoms): 15 s (48 k-points, bands at 4 k-points) and 20 s (72 k-points, bands at 22 k-points) on 4 vCPUs.", "Our DFT code, HSE06 single point with band energies (12 atoms, 48 k-points, bands at 3 k-points): 2.3 min on 32 vCPUs (Intel Xeon).", "Our DFT code, HSE06 single point (12 atoms, 48 k-points): 97 s on 32 vCPUs (Intel Xeon).", "Our DFT code, r²SCAN DFPT Γ-point phonons, permittivity and Born charges with their ground state (12 atoms, 72 k-points, further k-points of its own for the field's response): 1.9 min on 16 vCPUs (AMD EPYC).", "pydefect, finite-size charge corrections, 10 runs: 2 to 3 s each on 4 vCPUs, summing to 21 s.", "Its runs, timed or not, include those on the perfect crystal, and the semilocal search for the defect's structures."]}}